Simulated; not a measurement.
{"formula": "Th3NpN6", "space_group": "R-3", "property": "band gap", "method": {"name": "HSE06, without phonons or spin–orbit coupling", "program": "dft", "known_error": "We have no test on such magnets, and in our tests on four magnetic dioxides of actinides HSE06 missed the measured gap by 0.3 eV on average."}, "notes": ["The least direct gap is taken within one spin.", "Spin–orbit coupling, which is left out, splits a partly filled f shell, and may change this gap markedly.", "Coordinates of k are in the reciprocal axes of the conventional cell.", "The remaining notes are on the crystal's structure and ground state.", "A partly filled 5f shell has several states in r²SCAN, and a calculation can end in one that is up to 0.1 eV per atom above the lowest, with another gap and another ranking of the magnetic orders.", "The ground state's moments on neptunium are the spins alone, without the orbital moments that spin–orbit coupling brings. The real moments on neptunium, and their order, may be quite different, or they may vanish.", "r²SCAN puts the filled 5f levels of neptunium too high and the empty ones too low, so the real gap may be much wider than r²SCAN's.", "r²SCAN can choose the wrong magnetic order, or give one to a crystal that really has none."], "caution": "The crystal's structure or ground state is in some doubt; see the notes after the results.", "values": {"band_gap_eV": 2.6, "gap_type": "between opposite spins", "valence_top_at": "zone-boundary point k = (0.5, 0.5, 0)", "conduction_bottom_at": "Γ", "least_direct_gap_eV": 2.69, "least_direct_gap_at": "zone-boundary point k = (0.5, 0.5, 0)", "band_gap_with_spin_orbit_eV": null}, "structure": {"cell": {"a": 10.056, "c": 11.686}, "sites": [["Th", "18f", 0.0377, 0.2661, 0.2103], ["Np", "3a", 0, 0, 0], ["Np", "3b", 0, 0, 0.5], ["N", "18f", 0.026, 0.179, 0.8813], ["N", "18f", 0.0332, 0.2062, 0.4092]], "relaxed_in": "r²SCAN", "starting_structure": "a calculated one from the Alexandria database"}, "ground_state": {"method": "r²SCAN", "program": "dft", "energy_above_hull_meV_per_atom": 0, "band_gap_eV": 1.83, "band_gap_with_spin_orbit_eV": 1.57, "magnetic_order": "ferrimagnetic", "kind_of_order_is_decided_in_this_method": false}, "notes_on_the_results": {"notes": ["The valence top is in the spin of the positive moments, and the conduction bottom in the other.", "HSE06 with spin–orbit coupling isn't set up here for magnets. The change that the coupling makes in r²SCAN would leave a gap of 2.34 eV, but what it does to this partly filled shell there needn't hold in HSE06.", "The remaining notes are on the crystal's structure and ground state.", "The magnetic order is undecided, since the lowest states are too close to rank with confidence."]}, "run_times": {"this_property": ["HSE06 single point with band energies, 2 runs (20 atoms, 3×3×3 k-mesh, bands at 4 k-points, spin-polarised): 3.3 to 5.0 min each on 16 vCPUs (AMD EPYC).", "PBEsol+U single point, 2 runs (20 atoms, 3×3×3 k-mesh, spin-polarised): 18 to 49 s each on 4 vCPUs.", "PBEsol+U search for the lowest filling of the orbitals (20 atoms, 3×3×3 k-mesh, spin-polarised, light settings): 37 s on 4 vCPUs (Intel Xeon 6975P-C).", "Together these used 2.3 vCPU-hours."]}}